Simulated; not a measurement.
{"formula": "Mo2RhIr5", "space_group": "Amm2", "property": "Mössbauer parameters", "of": {"nucleus": "193Ir"}, "method": {"name": "r²SCAN", "program": "dft", "known_error": "These runs use's own PAW data, which differ from the ground state's."}, "notes": ["Spin–orbit coupling is left out, which can move the gradients at and beside Ir. In our tests it moved some heavy elements' by next to nothing, and Bi's in Bi₂Se₃ by over half."], "structure": {"cell": {"a": 4.381, "b": 5.498, "c": 9.511}, "sites": [["Mo", "2a", 0, 0, 0], ["Mo", "2b", 0.5, 0, 0.3325], ["Rh", "2a", 0, 0, 0.4989], ["Ir", "2b", 0.5, 0, 0.8315], ["Ir", "4d", 0, 0.2488, 0.7493], ["Ir", "4e", 0.5, 0.2487, 0.5819]], "relaxed_in": "r²SCAN", "starting_structure": "a calculated one from the Open Quantum Materials Database"}, "values": {"sites": {"Ir1": {"isomer_shift_mm_per_s": 0.6, "quadrupole_splitting_mm_per_s": -0.6, "Vzz_1e21_V_per_m2": -3.89, "asymmetry": 0.11, "Vzz_axis": "along a"}, "Ir2": {"isomer_shift_mm_per_s": 0.63, "quadrupole_splitting_mm_per_s": -0.83, "Vzz_1e21_V_per_m2": -5.04, "asymmetry": 0.65, "Vzz_axis": "along a"}, "Ir3": {"isomer_shift_mm_per_s": 0.62, "quadrupole_splitting_mm_per_s": -0.42, "Vzz_1e21_V_per_m2": -2.61, "asymmetry": 0.51, "Vzz_axis": "along a"}}, "mean_isomer_shift_mm_per_s": 0.62}, "ground_state": {"method": "r²SCAN", "program": "dft", "energy_above_hull_meV_per_atom": 0, "magnetic_order": "none"}, "notes_on_the_results": {"notes": ["The parameters are for atoms at rest. Velocities are for the γ ray of 73 keV. The splitting has the sign of eQVzz, for the ground level's tabulated quadrupole moment Q of +751 mb (Stone, IAEA, INDC(NDS)-0833, 2021). A site's number counts its element's sites in the structure's order.", "By Löwdin's projections in the DFT code, Ir1's d orbitals hold 7.84 electrons, and dxy + dx²−y² − (dxz + dyz)/2 − dz² is +0.03, with z along the axis of Vzz; Ir2's d orbitals hold 7.85 electrons, and dxy + dx²−y² − (dxz + dyz)/2 − dz² is +0.04, with z along the axis of Vzz; Ir3's d orbitals hold 7.85 electrons, and dxy + dx²−y² − (dxz + dyz)/2 − dz² is +0.01, with z along the axis of Vzz. These counts move charge from anions to cations, so they compare only between sites with like neighbours, and to about 0.03 electron. A positive imbalance makes Vzz more positive, but uneven p orbitals, which aren't counted, often outweigh it.", "The isomer shift is against Ir metal, from the density at the nucleus by a straight line that is fitted to the measured shifts of 7 sites. So few sites make the known error itself unsure, and five of them are complex ions, which we calculated in salts of our own choice."]}, "run_times": {"this_property": ["r²SCAN single point with electric field gradients (8 atoms, 3,744 k-points): 2.0 min on 4 vCPUs (Intel Xeon).", "r²SCAN single point with electric field gradients on a coarser k-mesh as a check (8 atoms, 1,728 k-points): 3.5 min on 4 vCPUs (Intel Xeon).", "r²SCAN single point (8 atoms, 768 k-points): 52 s on 4 vCPUs (AMD EPYC).", "Together these used 26 vCPU-minutes."]}}